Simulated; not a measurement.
{"formula": "CaY2Se3", "space_group": "P-3m1", "property": "relaxed structure and formation energy", "method": {"name": "r²SCAN", "program": "dft", "known_error": "On compounds other than oxides and halides in our tests, it missed measured formation enthalpies by 0.06 eV per atom and volumes by 1.6% on average. Its competing phases and elements may have used any of our builds. Put on one zero, their energies agreed within 0.13 meV per atom in nine of ten, but about one magnetic run in fifty ended in another state."}, "notes": ["A learned potential took the relaxation's first steps, and DFT finished it. No distortion of lower symmetry was looked for, except any that an order of spins or orbitals brings, so the crystal may be unstable against one.", "The hull is built from a list of measured and predicted phases of these elements, in the same method. Most of those were relaxed by a learned potential and then loosely by DFT, which in a few left the potential's cell as it was.", "In our tests the cohesive energies of 22 transition metals missed by 0.4 eV per atom on average, and a compound carries its elements' errors in proportion.", "The states at the Fermi level are averaged over about 0.1 eV.", "A label such as Se1 counts that element's sites, in the structure's order.", "The formation energy is relative to fcc Ca, hcp Y (ferromagnetic in r²SCAN, unlike the real metal; the moments lower that metal by about 40 meV per Y atom) and trigonal Se.", "Our list of phases has no other structure of this formula, so none was compared."], "structure": {"cell": {"a": 4.115, "c": 10.051}, "sites": [["Ca", "1a", 0, 0, 0], ["Y", "2d", "1/3", "2/3", 0.3465], ["Se", "1b", 0, 0, 0.5], ["Se", "2d", "1/3", "2/3", 0.8286]], "relaxed_in": "r²SCAN", "before_relaxation": {"source": "a calculated one from the Open Quantum Materials Database", "space_group": "P-3m1", "cell": {"a": 4.121, "c": 10.054}, "sites": [["Ca", "1a", 0, 0, 0], ["Y", "2d", "1/3", "2/3", 0.3454], ["Se", "1b", 0, 0, 0.5], ["Se", "2d", "1/3", "2/3", 0.829]]}}, "values": {"formation_energy_eV_per_atom": -2.117, "energy_above_hull_meV_per_atom": 0, "cohesive_energy_eV_per_atom": 5.1, "band_gap_eV": 0.0, "states_at_fermi_level_per_eV_per_atom": 0.32, "unenhanced_sommerfeld_coefficient_mJ_per_K2_per_mol_of_atoms": 0.75, "density_g_per_cm3": 5.13, "volume_Å3_per_atom": 24.56, "magnetic_order": "none", "dimensions_of_bonding": 3, "is_polar": false, "nearest_neighbours_Å": {"Y–Se": 2.83, "Ca–Se": 2.93}, "neighbours": {"Ca": "6 Se at 2.93 Å [CaSe₆ octahedron]", "Y": "6 Se (3 at 2.83 and 3 at 2.96 Å) [YSe₆ octahedron]", "Se1": "6 Y at 2.83 Å", "Se2": "3 Ca at 2.93 Å and 3 Y at 2.96 Å"}, "shortest_distances_of_other_pairs_Å": {"Y–Y": 3.89}, "lowest_mixture_of_other_formulas": [{"formula": "YSe", "space_group": "P6_3/mmc", "share_of_atoms": 0.667, "formation_energy_eV_per_atom": -2.01, "structure_is_from": "OQMD"}, {"formula": "CaSe", "space_group": "Fm-3m", "share_of_atoms": 0.333, "formation_energy_eV_per_atom": -2.324, "structure_is_from": "the Materials Project"}], "energy_above_that_mixture_meV_per_atom": -2}, "notes_on_the_results": {"notes": ["Through its 6 Se, Ca shares edges with 6 Ca and 6 Y, and corners with 6 Y. Through its 6 Se, Y shares edges with 3 Ca and 9 Y, and corners with 3 Ca and 3 Y (Y–Se–Y 180°).", "The YSe in the mixture lies 3 meV per atom below a measured form, which is in space group Fm-3m (COD 1538958).", "The relaxed crystal is itself among the listed phases, one from OQMD.", "No lower state came from starting with parallel spins."]}, "run_times": {"relaxation_and_ground_state": ["The learned potential PET-MAD, first guess at the structure, which DFT may not use (6 atoms): 10 s on 4 vCPUs (Intel Xeon).", "r²SCAN single point, 5 runs (6 atoms): from 6 s (243 k-points, light settings) to 11 s (576 k-points) on 4 vCPUs (AMD EPYC), summing to 45 s.", "r²SCAN relaxation (6 atoms, 243 k-points, 5 steps): 13 s on 4 vCPUs (AMD EPYC).", "r²SCAN single point with band energies (6 atoms, 400 k-points, bands at 192 k-points): 17 s on 4 vCPUs (AMD EPYC).", "Together these used 5.7 vCPU-minutes."]}}